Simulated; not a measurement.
{"formula": "Ba2In3GaAl4", "space_group": "P-4m2", "property": "Bader charges", "method": {"name": "r²SCAN, with Bader's analysis of the density", "program": "our DFT code", "known_error": "In our tests on over 100 crystals, our DFT code's and VASP's mean charges of an element differed by 0.01 e in the median, and by about 0.3 e at most, in perchlorates, where our DFT code's match a calculation with all the electrons."}, "notes": ["Sites are numbered by element in the order of the structure's list, and are given only where an element's atoms differ by 0.05 e or more.", "A Bader charge is not an oxidation state: in a salt it's usually smaller, and in an alloy it also counts how the atoms share the space.", "Our own script averages the atoms' charges, and gives any maximum of the density on a bond between two like atoms of a non-metal or metalloid to those atoms.", "Electrons between the atoms, as in an electride, count as an atom's unless the density has a maximum there."], "values": {"mean_charges_e": {"Ba": 1.22, "In": -1.06, "Ga": -0.81, "Al": 0.39}, "charges_of_unlike_sites_e": {"In1": -0.83, "In2": -1.18, "Al1": 0.34, "Al2": 0.34, "Al3": 0.45}, "mean_basin_volumes_Å3": {"Ba": 27.8, "In": 32.4, "Ga": 26.9, "Al": 19.6}}, "structure": {"cell": {"a": 4.736, "c": 11.507}, "sites": [["Ba", "2g", 0, 0.5, 0.2456], ["In", "1a", 0, 0, 0], ["In", "2g", 0, 0.5, 0.6349], ["Ga", "1b", 0.5, 0.5, 0], ["Al", "1c", 0.5, 0.5, 0.5], ["Al", "1d", 0, 0, 0.5], ["Al", "2g", 0, 0.5, 0.8747]], "relaxed_in": "r²SCAN", "starting_structure": "a calculated one from the Alexandria database"}, "ground_state": {"method": "r²SCAN", "program": "our DFT code", "energy_above_hull_meV_per_atom": 37, "magnetic_order": "none"}, "run_times": {"this_property": ["Our DFT code, r²SCAN single point with Bader charges (10 atoms, 384 k-points): 42 s on 4 vCPUs (AMD EPYC)."]}}